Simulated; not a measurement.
{"formula": "InAlF4", "space_group": "C2/c", "property": "Bader charges", "method": {"name": "r²SCAN, with Bader's analysis of the density", "program": "our DFT code", "known_error": "In our tests on over 100 crystals, our DFT code's and VASP's mean charges of an element differed by 0.01 e in the median, and by about 0.3 e at most, in perchlorates, where our DFT code's match a calculation with all the electrons."}, "notes": ["A Bader charge is not an oxidation state: in a salt it's usually smaller, and in an alloy it also counts how the atoms share the space.", "Our own script averages the atoms' charges, and gives any maximum of the density on a bond between two like atoms of a non-metal or metalloid to those atoms.", "The remaining notes are on the crystal's structure and ground state.", "The gap of a halide in r²SCAN is typically 25 to 35% too narrow, by our tests."], "structure": {"cell": {"a": 13.576, "b": 4.956, "c": 5.133, "beta": 111.31}, "sites": [["In", "4e", 0, 0.2401, 0.25], ["Al", "4c", 0.25, 0.25, 0], ["F", "8f", 0.1158, 0.3527, 0.8809], ["F", "8f", 0.219, 0.0267, 0.6956]], "relaxed_in": "r²SCAN", "starting_structure": "a calculated one from the Alexandria database"}, "values": {"mean_charges_e": {"In": 0.93, "Al": 2.65, "F": -0.89}, "mean_basin_volumes_Å3": {"In": 24.7, "Al": 3.0, "F": 13.2}}, "ground_state": {"method": "r²SCAN", "program": "our DFT code", "energy_above_hull_meV_per_atom": 22, "magnetic_order": "none"}, "run_times": {"this_property": ["Our DFT code, r²SCAN single point with Bader charges (12 atoms, 243 k-points): 17 s on 4 vCPUs (AMD EPYC)."]}}